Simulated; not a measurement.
{"material": "amorphous SiO₂/largely crystalline HfO₂ with an oxide layer of 75% Sr and 25% Nb", "family": "dipole layers between amorphous silica and largely crystalline hafnia", "design": {"dopant": "Nb", "codopant": "Sr", "share": 75}, "added_cations_1e14_per_cm2": {"Nb": 1.81, "Sr": 5.44}, "method": "Learned potentials made this structure. NEP89 quenched the two films, and PET-MAD relaxed them, and then, with every mass set to 25 u, melted the middle of the stack at 5000 K, held it at 3200 K for 4.5 ps, cooled it to 1400 K in 9 ps and then to 100 K, and relaxed it. r²SCAN at 500 eV (PAW, Γ point, dipole correction) then relaxed it for up to 12 steps, towards 0.12 eV/Å. Atoms tagged 0 stayed where the potentials put them, and those tagged 2 moved as one body. The undoped stacks' and crystalline oxides' values were calculated beforehand in the DFT code, with the same PAW files. A threshold shift is the vacuum step of a blank, which is the same stack with a layer of HfO₂, less this stack's.", "check_against_measurements": "This method missed its check: for six elements, differences between mean shifts were 0.32 V off, where 0.25 was allowed and predicting no change gives 0.44. That supports a large change's direction, and not its size. The other quantities are unchecked. No measured shift was compared for Nb. Measured with Sr alone, in other stacks: the most negative of five caps of unknown dose (Kirsch et al., Applied Physics Letters, 2008), whose shifts were 0.25 to 0.6 V in size (Sivasubramani et al., VLSI Symposium 2007).", "limits": "There is no silicon channel, gate metal or fixed charge, and the layer was put at the interface by hand. The potentials have no explicit long-range electrostatics. PET-MAD's energies favour large dipoles more than r²SCAN's do, so it probably exaggerates differences between layers. The slab's free faces can set its gap. The melt's height is fixed by an assumed volume for each oxide, which the added thickness mostly repeats.", "note": "This is one small glass. Its step scatters from glass to glass by 0.6 to 1.2 V, depending on the layer, so only the mean of many is a prediction. A state's shares are as the DFT code divides it among the atoms, and another division would give other shares.", "zero_of_the_shifts": "The blank only adds HfO₂ to HfO₂, which should shift nothing, yet its vacuum step lies 0.26 ± 0.05 V from that of the stack with no layer, for an unknown cause. So the zero of these shifts is unsure by about that much, and those from the blank were mostly more negative than the measured ones.", "threshold_shift_of_all_cells_V": {"mean": -0.974, "standard_error": 0.083, "cells": 128, "mean_from_the_stack_with_no_layer": -0.709}, "r2SCAN": {"vacuum_step_hafnia_less_silica_eV": 0.064, "slab_gap_eV": 3.009, "highest_filled_state_shares": {"O": 0.95, "Si": 0.0, "Hf": 0.04, "Nb": 0.0, "Sr": 0.01}, "lowest_empty_state_shares": {"O": 0.33, "Si": 0.01, "Hf": 0.05, "Nb": 0.62, "Sr": 0.0}, "threshold_shift_V": -1.97, "largest_force_left_eV_per_angstrom": 0.061, "dopants": {"Nb": {"effective_coordination_number": 4.91, "oxygen_bond_angstrom": 1.952, "share_of_its_oxygens_on_Si": 0.36, "share_of_its_oxygens_on_Hf": 0.73}, "Sr": {"effective_coordination_number": 5.15, "oxygen_bond_angstrom": 2.547, "share_of_its_oxygens_on_Si": 0.59, "share_of_its_oxygens_on_Hf": 0.59}}, "Si_O_Si_bridges": 40, "oxygens_on_one_Si": 16, "O_O_bonds": 0}, "structure_from_the_learned_potentials": {"cell_angstrom": [10.5, 10.5, 29.0], "elements": "O O O O O Si O Si O O O O Si O Si O Si O Si O O O O Si O Si Si Si O Si O O O Si O Si Si O Si Si O O Si O O Si O Si O O O O O O O Si Si O O O O Si O O O O O O Si O O Si O Hf O O O O Hf Hf O O Hf O O Hf O O Hf O Hf O O O O O Hf O Hf O O O O O O O Hf O O O Hf Hf Hf O O Hf O Hf Hf O O O Hf Hf Hf O O O O O O Hf Hf Hf O O Hf O O O O O O Hf O O O O O Nb Sr O O O O Sr Nb O O Sr Sr Sr Sr", "tags": "0001011101010110011000000001011011100000001011011100110001011111101111011222212112112211212122221211222212212112211212122211112221121112111112121111111111111111111", "positions_angstrom": [[1.98, 3.914, 7.838], [7.871, 2.614, 7.955], [5.545, 5.747, 6.46], [5.315, 8.15, 10.419], [4.013, 0.08, 5.879], [3.76, 4.03, 12.428], [3.804, 6.343, 9.293], [0.64, 4.172, 11.884], [9.98, 6.447, 5.078], [6.806, 3.949, 12.083], [4.756, 4.007, 8.227], [6.528, 6.427, 14.07], [0.583, 4.335, 8.567], [7.141, 9.766, 9.651], [3.736, 7.646, 10.275], [0.914, 9.46, 8.817], [7.845, 2.907, 6.34], [2.169, 3.651, 12.401], [2.222, 10.294, 9.405], [8.814, 4.104, 5.819], [8.344, 1.584, 5.505], [6.611, 7.559, 8.137], [1.002, 4.284, 5.424], [5.262, 9.753, 6.496], [1.362, 9.98, 6.303], [8.335, 0.04, 6.027], [10.143, 5.045, 5.918], [7.562, 0.436, 10.686], [5.351, 8.254, 5.872], [0.337, 6.06, 16.346], [8.167, 10.268, 12.024], [2.798, 0.661, 8.131], [10.068, 3.036, 12.347], [6.18, 2.455, 12.374], [4.576, 2.6, 12.705], [9.176, 7.733, 5.716], [5.084, 4.227, 6.658], [10.095, 8.07, 7.013], [2.203, 3.553, 6.25], [0.196, 9.522, 7.368], [6.27, 3.27, 6.09], [4.989, 9.603, 8.083], [7.397, 5.003, 10.919], [9.394, 0.018, 7.282], [8.714, 1.365, 10.077], [4.69, 4.982, 9.534], [2.123, 1.965, 5.944], [2.802, 8.24, 13.01], [7.0, 1.836, 13.619], [6.187, 5.422, 9.934], [6.756, 10.362, 6.367], [8.835, 9.25, 5.098], [2.935, 7.25, 11.645], [3.882, 9.4, 12.819], [10.26, 2.956, 8.74], [2.582, 0.539, 6.532], [6.294, 7.138, 6.589], [3.048, 8.897, 9.625], [7.734, 7.048, 5.908], [8.171, 6.239, 11.56], [8.38, 4.059, 10.058], [5.436, 5.472, 14.752], [0.166, 2.381, 17.954], [10.423, 6.295, 17.966], [4.082, 4.332, 10.874], [10.331, 5.324, 7.52], [4.291, 5.007, 13.597], [0.767, 4.778, 10.182], [8.781, 2.738, 9.252], [6.317, 1.421, 11.109], [3.7, 4.014, 5.841], [6.015, 8.774, 9.055], [8.848, 9.781, 14.526], [1.815, 7.281, 22.395], [5.312, 0.598, 23.922], [0.064, 0.911, 22.096], [5.311, 3.405, 23.86], [6.92, 2.636, 17.912], [8.815, 2.031, 22.39], [6.927, 2.394, 15.909], [1.903, 9.923, 19.056], [1.812, 0.598, 23.917], [3.453, 3.151, 19.687], [4.208, 9.801, 17.642], [5.316, 8.658, 23.868], [5.315, 7.282, 22.399], [1.571, 4.487, 19.407], [8.842, 2.131, 15.282], [3.565, 9.947, 23.494], [1.998, 7.27, 20.064], [0.066, 9.949, 23.492], [8.888, 7.545, 20.24], [3.564, 0.912, 22.102], [8.815, 5.846, 23.92], [5.31, 5.844, 23.922], [7.068, 8.69, 21.917], [9.011, 1.003, 13.505], [0.064, 6.164, 22.1], [0.313, 2.226, 16.036], [5.111, 7.423, 20.092], [1.813, 5.845, 23.915], [3.564, 6.165, 22.1], [1.811, 3.405, 23.855], [7.064, 6.166, 22.107], [7.368, 10.313, 18.547], [3.558, 3.435, 21.905], [0.062, 4.694, 23.484], [1.246, 8.748, 13.168], [0.064, 8.685, 21.914], [7.182, 7.096, 17.699], [0.07, 3.099, 19.762], [3.56, 4.695, 23.486], [5.313, 2.03, 22.393], [8.859, 1.992, 20.26], [3.852, 5.01, 18.808], [7.066, 9.948, 23.498], [5.392, 2.479, 20.138], [1.813, 2.03, 22.386], [5.408, 6.392, 18.45], [1.817, 8.656, 23.863], [8.813, 3.406, 23.858], [0.059, 3.436, 21.901], [0.324, 9.344, 15.034], [3.629, 8.959, 19.698], [2.431, 0.342, 17.361], [4.897, 10.341, 20.064], [7.062, 3.439, 21.907], [7.064, 0.916, 22.108], [8.816, 8.657, 23.872], [3.63, 1.857, 18.227], [5.984, 0.795, 16.281], [7.062, 4.696, 23.491], [7.281, 3.311, 19.776], [5.653, 0.726, 18.451], [0.253, 0.108, 16.631], [8.819, 0.599, 23.919], [8.564, 6.275, 18.912], [1.81, 2.127, 20.311], [6.705, 5.176, 19.36], [5.279, 8.731, 15.343], [3.161, 7.336, 14.316], [3.573, 8.688, 21.912], [10.257, 7.357, 15.525], [8.815, 7.284, 22.4], [1.996, 0.604, 10.713], [2.184, 1.822, 15.882], [10.4, 4.589, 15.808], [2.302, 9.286, 15.868], [3.61, 7.471, 18.015], [2.122, 6.113, 18.64], [8.729, 5.114, 13.855], [0.39, 0.803, 14.074], [9.071, 4.442, 19.566], [6.206, 4.111, 15.244], [4.801, 6.152, 16.134], [0.002, 7.297, 11.148], [3.798, 8.005, 16.001], [0.307, 5.56, 12.611], [1.944, 6.227, 16.656], [7.403, 9.197, 16.474], [6.222, 8.513, 12.936], [2.542, 0.976, 12.923], [9.601, 9.914, 19.815]]}, "structure_after_r2SCAN": {"cell_angstrom": [10.5, 10.5, 29.0], "elements": "O O O O O Si O Si O O O O Si O Si O Si O Si O O O O Si O Si Si Si O Si O O O Si O Si Si O Si Si O O Si O O Si O Si O O O O O O O Si Si O O O O Si O O O O O O Si O O Si O Hf O O O O Hf Hf O O Hf O O Hf O O Hf O Hf O O O O O Hf O Hf O O O O O O O Hf O O O Hf Hf Hf O O Hf O Hf Hf O O O Hf Hf Hf O O O O O O Hf Hf Hf O O Hf O O O O O O Hf O O O O O Nb Sr O O O O Sr Nb O O Sr Sr Sr Sr", "tags": "0001011101010110011000000001011011100000001011011100110001011111101111011222212112112211212122221211222212212112211212122211112221121112111112121111111111111111111", "positions_angstrom": [[1.98, 3.914, 7.838], [7.871, 2.614, 7.955], [5.545, 5.747, 6.46], [5.342, 8.168, 10.372], [4.013, 0.08, 5.879], [3.76, 4.014, 12.342], [3.838, 6.398, 9.17], [0.66, 4.128, 11.826], [9.98, 6.447, 5.078], [6.811, 3.958, 11.94], [4.756, 4.007, 8.227], [6.595, 6.341, 13.892], [0.583, 4.335, 8.567], [7.191, 9.799, 9.503], [3.764, 7.663, 10.202], [0.914, 9.46, 8.817], [7.845, 2.907, 6.34], [2.178, 3.619, 12.353], [2.21, 10.315, 9.414], [8.814, 4.104, 5.819], [8.344, 1.584, 5.505], [6.611, 7.559, 8.137], [1.002, 4.284, 5.424], [5.262, 9.753, 6.496], [1.362, 9.98, 6.303], [8.335, 0.04, 6.027], [10.143, 5.045, 5.918], [7.545, 0.448, 10.577], [5.351, 8.254, 5.872], [0.485, 5.975, 16.064], [8.124, 10.232, 11.887], [2.798, 0.661, 8.131], [10.084, 2.97, 12.24], [6.2, 2.462, 12.203], [4.608, 2.596, 12.561], [9.176, 7.733, 5.716], [5.084, 4.227, 6.658], [10.095, 8.07, 7.013], [2.203, 3.553, 6.25], [0.196, 9.522, 7.368], [6.27, 3.27, 6.09], [4.989, 9.603, 8.083], [7.402, 5.064, 10.839], [9.394, 0.018, 7.282], [8.722, 1.425, 10.097], [4.684, 5.03, 9.486], [2.123, 1.965, 5.944], [2.885, 8.184, 12.877], [7.069, 1.823, 13.397], [6.179, 5.478, 9.878], [6.756, 10.362, 6.367], [8.835, 9.25, 5.098], [2.991, 7.168, 11.54], [3.965, 9.336, 12.653], [10.26, 2.956, 8.74], [2.582, 0.539, 6.532], [6.294, 7.138, 6.589], [3.056, 8.935, 9.626], [7.734, 7.048, 5.908], [8.176, 6.29, 11.49], [8.408, 4.152, 9.969], [5.504, 5.407, 14.598], [0.511, 2.264, 17.628], [10.56, 6.156, 17.674], [4.043, 4.381, 10.799], [10.331, 5.324, 7.52], [4.318, 4.964, 13.504], [0.796, 4.764, 10.161], [8.782, 2.78, 9.246], [6.281, 1.432, 10.928], [3.7, 4.014, 5.841], [6.036, 8.788, 9.023], [8.961, 9.732, 14.265], [1.962, 7.09, 22.063], [5.459, 0.407, 23.591], [0.211, 0.72, 21.764], [5.458, 3.214, 23.529], [7.041, 2.474, 17.618], [8.962, 1.84, 22.058], [7.012, 2.284, 15.633], [2.021, 9.79, 18.774], [1.959, 0.407, 23.586], [3.596, 3.014, 19.38], [4.26, 9.671, 17.288], [5.463, 8.467, 23.537], [5.462, 7.091, 22.067], [1.718, 4.351, 19.158], [8.954, 2.091, 15.033], [3.712, 9.756, 23.162], [2.114, 7.105, 19.773], [0.213, 9.758, 23.16], [9.018, 7.344, 19.92], [3.711, 0.722, 21.771], [8.962, 5.655, 23.588], [5.456, 5.654, 23.59], [7.215, 8.499, 21.586], [9.124, 1.011, 13.256], [0.211, 5.974, 21.768], [0.471, 2.226, 15.702], [5.254, 7.27, 19.787], [1.96, 5.654, 23.584], [3.711, 5.974, 21.768], [1.958, 3.214, 23.523], [7.21, 5.975, 21.775], [7.474, 10.181, 18.23], [3.704, 3.244, 21.573], [0.208, 4.503, 23.153], [1.323, 8.681, 12.964], [0.211, 8.494, 21.582], [7.334, 6.927, 17.368], [0.228, 2.932, 19.446], [3.707, 4.504, 23.154], [5.46, 1.84, 22.062], [9.019, 1.816, 19.917], [3.989, 4.862, 18.486], [7.212, 9.757, 23.166], [5.53, 2.302, 19.805], [1.96, 1.839, 22.055], [5.552, 6.239, 18.15], [1.964, 8.465, 23.532], [8.96, 3.216, 23.527], [0.206, 3.245, 21.57], [0.402, 9.291, 14.802], [3.735, 8.814, 19.424], [2.475, 0.282, 17.097], [5.023, 10.184, 19.713], [7.209, 3.248, 21.576], [7.211, 0.725, 21.777], [8.963, 8.466, 23.54], [3.762, 1.744, 17.891], [6.09, 0.669, 15.959], [7.209, 4.505, 23.159], [7.43, 3.145, 19.466], [5.76, 0.597, 18.122], [0.354, 0.035, 16.384], [8.966, 0.408, 23.588], [8.689, 6.093, 18.588], [1.97, 1.963, 19.985], [6.844, 5.005, 19.036], [5.438, 8.625, 15.126], [3.252, 7.294, 14.168], [3.72, 8.498, 21.581], [10.361, 7.268, 15.269], [8.962, 7.093, 22.068], [1.973, 0.645, 10.703], [2.319, 1.738, 15.51], [10.562, 4.486, 15.534], [2.399, 9.273, 15.57], [3.727, 7.355, 17.779], [2.265, 5.956, 18.352], [8.73, 5.04, 13.762], [0.48, 0.752, 13.845], [9.215, 4.242, 19.176], [6.281, 4.043, 15.07], [4.898, 6.108, 15.96], [0.045, 7.283, 11.147], [3.924, 8.022, 15.835], [0.296, 5.497, 12.562], [2.087, 6.122, 16.372], [7.575, 9.052, 16.197], [6.328, 8.447, 12.799], [2.711, 0.915, 12.919], [9.687, 9.734, 19.527]]}, "run_times": ["melt and quench of 2 cells with the learned potential PET-MAD, 64 runs (163 atoms): 3,030 to 8,620 s each on 4 vCPUs (AMD EPYC, Intel Xeon).", "r²SCAN relaxation, 128 runs (163 atoms): 146 to 1,236 s each on 16 vCPUs (AMD EPYC, Intel Xeon).", "HSE06 single point, 4 runs (163 atoms): 432 to 804 s each on 16 vCPUs (AMD EPYC)."]}